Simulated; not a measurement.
{"formula": "TiGaSb", "space_group": "P4/nmm", "property": "electric field gradients and quadrupole couplings", "method": {"name": "r²SCAN", "program": "dft", "known_error": "In our tests on 74 crystals, none a known magnet or with a U, 83 quadrupole couplings lay typically 10% from the measured ones, but small ones can be far off, and in four salts with nearly degenerate d orbitals Fe's Mössbauer splittings were mostly 1.6 to 3 times too large."}, "notes": ["The gradients are for atoms at rest. Vzz is the tensor's principal value of largest size. A coupling is the size of eQVzz/h, for the isotope's tabulated quadrupole moment Q (Stone, IAEA, INDC(NDS)-0833, 2021).", "Spin–orbit coupling is left out, which can move the gradients at and beside Sb. In our tests it moved some heavy elements' by next to nothing, and Bi's in Bi₂Se₃ by over half.", "The gradients are those of the magnetic state, whose order, uneven filling of the orbitals or slight distortion can give a site a gradient or an asymmetry that the structure's symmetry forbids. Where it makes a site's atoms differ, the largest is given. An NQR line leaves out the hyperfine field of that order, which would split it."], "caution": "Some of these results are doubtful; see the notes after them.", "structure": {"origin_choice": 2, "cell": {"a": 3.773, "c": 8.12}, "sites": [["Ti", "2c", 0.25, 0.25, 0.2627], ["Ga", "2a", 0.75, 0.25, 0], ["Sb", "2c", 0.25, 0.25, 0.6366]], "relaxed_in": "r²SCAN", "starting_structure": "a calculated one from the Alexandria database"}, "values": {"sites": {"Ti": {"Vzz_1e21_V_per_m2": 0.44, "asymmetry": 0.0, "isotope": "49Ti", "quadrupole_coupling_size_MHz": 2.6, "highest_NQR_line_MHz": 0.558}, "Ga": {"Vzz_1e21_V_per_m2": -1.07, "asymmetry": 0.0, "isotope": "69Ga", "quadrupole_coupling_size_MHz": 4.44, "highest_NQR_line_MHz": 2.22}, "Sb": {"Vzz_1e21_V_per_m2": 16.8, "asymmetry": 0.0, "Vzz_axis": "along c (towards a neighbouring Ti)", "isotope": "121Sb", "quadrupole_coupling_size_MHz": 220, "highest_NQR_line_MHz": 66.1}}}, "ground_state": {"method": "r²SCAN", "program": "dft", "energy_above_hull_meV_per_atom": 127, "magnetic_order": "ferromagnetic", "kind_of_order_is_decided_in_this_method": false}, "notes_on_the_results": {"notes": ["By Löwdin's projections, Sb's p orbital along the axis of Vzz holds 1.10 electrons, and the two across it 1.22 each on average. These counts move charge from anions to cations, so they compare only between sites with like neighbours, and to about 0.03 electron. In our tests an imbalance of under 0.2 electron followed the gradient poorly.", "At Ti and Ga, a coarser mesh of k-points may change the gradient by up to a quarter, or by 0.04 × 10²¹ V/m² where it is small.", "The remaining notes are on the crystal's structure and ground state.", "The magnetic order is undecided, since the lowest states are too close to rank with confidence. DFT often gives a metal weak moments that the real one lacks, so this one's may not be real."]}, "run_times": {"this_property": ["r²SCAN single point with electric field gradients, 2 runs (6 atoms, spin-polarised): 39 s (1,568 k-points) and 79 s (3,150 k-points) on 16 vCPUs (Intel Xeon).", "r²SCAN single point (6 atoms, 768 k-points, spin-polarised): 58 s on 4 vCPUs (Intel Xeon).", "Together these used 35 vCPU-minutes."]}}